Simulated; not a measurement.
{"formula": "LaTaO4", "space_group": "P2_1/c", "property": "barrier to an ion's migration", "of": {"ion": "La", "charge": 3, "mechanism": "interstitial", "path": "the easiest"}, "method": {"name": "a search for hops in the learned potential PET-MAD, which gave no path to be calculated in r²SCAN", "program": "UPET 0.3.1 and ASE 3.30", "known_error": "For insulators' own interstitials we have compared only four barriers with measurements, and plain r²SCAN was 0.2 to 0.4 eV too low for F in three fluorites, and 0.06 for Ag in AgBr."}, "notes": ["Within one search, any second potential only recalculates the energies, with no atom moved, and its figures aren't given here.", "The values leave out spin–orbit coupling.", "The remaining notes are on the crystal's structure and ground state.", "In a wide-gap oxide of Ti, V, Nb, Ta, Mo or W, the gap in r²SCAN is typically 0 to 15% below the measured edge of absorption, by our tests."], "values": {"barrier_eV": null}, "structure": {"cell": {"a": 7.67, "b": 5.576, "c": 7.822, "beta": 101.4}, "sites": [["La", "4e", 0.1552, 0.2275, 0.4027], ["Ta", "4e", 0.3329, 0.7344, 0.197], ["O", "4e", 0.1183, 0.5171, 0.1686], ["O", "4e", 0.1649, -0.01, 0.1368], ["O", "4e", 0.332, 0.6662, 0.9479], ["O", "4e", 0.4474, 0.083, 0.7894]], "relaxed_in": "r²SCAN", "starting_structure": "a measured one from the Crystallography Open Database"}, "ground_state": {"method": "r²SCAN", "program": "dft", "energy_above_hull_meV_per_atom": 0, "magnetic_order": "none"}, "notes_on_the_results": {"notes": ["No barrier is given, since in the learned potential PET-MAD the atoms round the interstitial rearrange too far for it to be followed from site to site. That rests on structures that the potential relaxed and DFT didn't."]}, "run_times": {"this_property": ["The learned potential PET-MAD, relaxations and nudged elastic bands for an interstitial's hops, unfinished (49 atoms): 65 s on 16 vCPUs (AMD EPYC)."]}}